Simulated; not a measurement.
{"material": "amorphous As₁₅Ge₁₂Se₆₃Te₁₀", "family": "selector and phase-change alloys", "design": {"base": "Se", "second": "As", "second_percent": 15, "third": "Ge", "third_percent": 12, "fourth": "Te", "fourth_percent": 10}, "nominal_atomic_percent": {"As": 15.0, "Ge": 12.0, "Se": 63.0, "Te": 10.0}, "method": "One cell of this glass, which learned potentials quenched from the melt and DFT then relaxed. One cell's values scatter about the glass's. The melts were cooled under a load, which was chosen to bring six trial glasses near their measured densities. So fast a quench leaves more disorder than a real glass has, and the composition may really crystallise or unmix. VASP then calculated the cells in r²SCAN+rVV10 at one k-point, without spin. A cell counts as relaxed if no force is over 0.15 eV/Å. A learned potential proposes how the ions follow a strain or a field, and directions in which it slides are pinned. That can leave one cell's modulus a fifth too high. The moduli are Voigt's averages, an upper bound. Neighbours are counted within 0.4 Å of the sum of their covalent radii but not across four-membered rings, and their means are over the atoms. The mean bond length averages each kind of bond's median. The formation energy is from the elements' crystals and molecules, whose runs had their own cutoff and k-meshes, with no correction. The electrons' responses are plain r²SCAN's. The spectrum is of independent electrons on a finer mesh, with the empty bands raised by HSE06's shift. Tauc's line is fitted where α is 100,000 to 400,000 per cm. The index is at 1550 nm, from that spectrum alone. The index leaves out the defects' absorption, below the Tauc gap or under 0.25 eV in r²SCAN. A nearly gapless cell's index can be a fifth from the others'.", "check_against_measurements": {"summary": "Against measurements on chalcogenide films and glasses, this method's mean error, and its root-mean-square error in a change, were: density 3% low and 4% (32 cases, and 1 with no value); Young's modulus 14% low and 20% (32 cases); index 7% high and 11% (18 cases); dielectric constant κ 4% high and 24% (8 cases, and 2 with no value); Tauc gap 22% low and 29% (27 cases). Over amorphous materials of all sorts, they were 1% high and 2% for 50 bond lengths, and 1% high and 13% for 53 coordination numbers. Between like materials the Tauc gap did no better than predicting no change. There were too few cases to judge dielectric constant κ. No formation energy or thermal conductivity was compared.", "properties": {"density": {"bar": "met", "least_change_taken_as_resolved": "10%"}, "Young's modulus": {"bar": "missed, with an error in a change of 20%, against a bar of 13% and 44% for predicting no change", "least_change_taken_as_resolved": "22%"}, "refractive index": {"bar": "missed, with an error in a change of 11%, against a bar of 3.5% and 22% for predicting no change", "least_change_taken_as_resolved": "13%"}, "mean bond length": {"bar": "missed, with an error in a change of 2.7% among films, against a bar of 2% and 22% for predicting no change", "least_change_taken_as_resolved": "4%"}, "mean coordination number": {"bar": "missed, with an error in a change of 13% (15% among films), against a bar of 10% and 69% for predicting no change", "least_change_taken_as_resolved": "17%"}}, "failed": {"Tauc gap, between like materials": "an error in a change of 29%, against a bar of 9% and 24% for predicting no change"}}, "atoms_in_the_cell": {"As": 16, "Ge": 12, "Se": 64, "Te": 10}, "density_g_per_cm3": 4.376, "youngs_modulus_gpa": 13.187, "mean_coordination": 2.392, "mean_bond_length_angstrom": 2.425, "formation_energy_ev_per_atom": -0.081, "bulk_modulus_gpa": 10.954, "shear_modulus_gpa": 5.074, "failures": [], "structure_from_the_learned_potential": {"cubic_cell_side_angstrom": 14.723, "positions_angstrom": {"As": [[1.008, 0.757, 14.281], [5.24, 10.75, 9.136], [0.989, 8.914, 8.867], [0.749, 7.621, 2.855], [10.904, 6.819, 13.696], [11.247, 3.732, 5.635], [12.542, 0.362, 12.352], [2.6, 6.862, 6.125], [4.579, 14.316, 8.273], [5.611, 12.784, 5.069], [8.59, 8.1, 2.012], [2.926, 11.045, 0.634], [3.867, 12.49, 12.116], [3.321, 1.677, 4.922], [3.648, 10.277, 11.025], [2.183, 3.568, 10.628]], "Ge": [[1.456, 3.688, 7.172], [6.871, 10.122, 3.971], [10.141, 13.47, 10.259], [12.169, 7.227, 2.302], [7.346, 3.428, 14.687], [6.987, 7.625, 9.612], [8.654, 2.886, 3.333], [11.429, 11.297, 7.747], [10.264, 7.834, 8.551], [11.206, 0.471, 4.328], [5.812, 6.256, 12.813], [4.154, 7.457, 0.377]], "Se": [[14.551, 11.738, 5.897], [11.419, 4.321, 7.969], [12.308, 14.417, 10.05], [6.293, 0.746, 6.974], [12.001, 1.528, 6.291], [9.074, 6.655, 10.237], [13.666, 1.37, 0.598], [1.678, 10.996, 9.852], [5.135, 6.521, 10.56], [13.611, 12.322, 7.983], [3.83, 5.491, 13.821], [8.813, 3.62, 5.575], [10.846, 9.106, 14.635], [3.194, 1.46, 11.274], [3.151, 1.805, 2.516], [6.872, 13.539, 13.923], [3.85, 3.928, 7.437], [2.296, 8.839, 14.571], [7.194, 9.868, 10.267], [11.487, 9.66, 9.482], [5.619, 11.564, 13.488], [0.446, 3.954, 12.292], [0.548, 5.864, 6.895], [0.19, 0.315, 12.051], [1.727, 8.699, 4.813], [8.547, 0.288, 11.058], [12.193, 6.971, 11.7], [3.149, 8.261, 8.001], [6.06, 12.946, 9.648], [12.145, 6.553, 7.866], [1.024, 2.335, 5.281], [4.729, 11.093, 3.571], [1.367, 3.199, 14.273], [12.471, 5.794, 0.449], [6.209, 8.208, 14.151], [1.88, 12.202, 13.57], [10.826, 3.06, 14.004], [3.75, 12.77, 6.628], [13.687, 6.34, 3.874], [4.416, 3.817, 5.168], [7.918, 4.676, 1.92], [8.544, 10.524, 2.34], [12.827, 13.619, 3.462], [10.206, 7.24, 3.583], [2.112, 5.676, 2.547], [11.118, 10.401, 5.607], [0.546, 2.675, 9.107], [1.059, 11.131, 2.205], [6.875, 1.323, 2.992], [7.735, 4.872, 12.825], [6.826, 7.204, 7.297], [9.294, 13.925, 4.955], [4.194, 6.791, 2.686], [8.8, 8.418, 6.748], [6.855, 7.763, 3.748], [10.82, 2.157, 2.682], [12.638, 9.4, 1.406], [5.296, 2.293, 14.478], [9.939, 11.64, 11.8], [9.608, 12.779, 8.067], [11.723, 2.62, 11.909], [1.184, 7.374, 10.759], [8.895, 1.715, 14.266], [7.188, 11.164, 6.066]], "Te": [[1.391, 13.594, 2.881], [6.611, 2.703, 8.6], [5.463, 2.443, 11.835], [8.145, 13.845, 2.698], [14.266, 8.34, 12.378], [9.138, 2.345, 9.684], [4.068, 14.133, 2.215], [13.573, 9.415, 5.436], [12.455, 13.882, 0.969], [9.309, 12.754, 13.987]]}}, "structure_relaxed_by_dft": {"cubic_cell_side_angstrom": 14.718, "positions_angstrom": {"As": [[0.98, 0.765, 14.279], [5.026, 10.827, 9.14], [1.016, 8.733, 8.87], [0.857, 7.696, 2.94], [11.042, 6.715, 13.612], [11.154, 3.861, 5.655], [12.501, 0.422, 12.376], [2.677, 6.815, 6.125], [4.294, 14.289, 8.003], [5.55, 12.779, 4.98], [8.815, 8.13, 2.009], [2.798, 11.16, 0.695], [3.549, 12.525, 12.136], [3.222, 1.628, 4.826], [3.469, 10.304, 11.053], [2.181, 3.574, 10.589]], "Ge": [[1.41, 3.646, 7.172], [7.045, 10.145, 3.964], [10.178, 13.358, 10.341], [12.375, 7.08, 2.226], [7.293, 3.367, 14.646], [7.009, 7.784, 9.681], [8.523, 2.965, 3.364], [11.449, 11.389, 7.669], [10.332, 7.987, 8.635], [11.142, 0.572, 4.358], [5.929, 6.279, 12.896], [4.353, 7.546, 0.531]], "Se": [[14.464, 11.733, 5.667], [11.296, 4.414, 8.018], [12.296, 14.42, 10.077], [6.103, 0.607, 6.753], [11.952, 1.659, 6.312], [9.138, 7.03, 10.457], [13.623, 1.496, 0.532], [1.508, 10.893, 9.772], [5.196, 6.623, 10.672], [13.587, 12.508, 7.734], [3.964, 5.564, 14.003], [8.717, 3.767, 5.592], [10.971, 8.981, 14.675], [3.132, 1.436, 11.231], [3.105, 1.886, 2.413], [6.831, 13.391, 13.813], [3.791, 3.816, 7.461], [2.443, 8.859, 14.704], [7.083, 10.079, 10.188], [11.774, 9.754, 9.379], [5.327, 11.549, 13.434], [0.541, 4.033, 12.359], [0.589, 5.86, 6.859], [0.156, 0.37, 12.038], [1.765, 8.718, 4.953], [8.598, 0.161, 11.195], [12.391, 6.995, 11.675], [3.23, 8.105, 8.073], [5.684, 13.084, 9.641], [12.149, 6.592, 7.954], [0.93, 2.274, 5.31], [4.963, 11.1, 3.321], [1.598, 3.166, 14.204], [12.593, 5.648, 0.354], [6.401, 8.23, 14.209], [1.584, 12.107, 13.607], [10.737, 3.006, 14.09], [3.615, 12.6, 6.421], [13.89, 6.17, 3.781], [4.304, 3.764, 5.163], [7.778, 4.676, 1.876], [8.923, 10.513, 2.551], [12.658, 13.69, 3.349], [10.42, 7.145, 3.522], [2.29, 5.818, 2.615], [11.072, 10.399, 5.569], [0.465, 2.719, 9.128], [1.002, 11.244, 2.358], [6.789, 1.325, 3.14], [7.787, 4.812, 12.812], [6.956, 7.149, 7.411], [9.266, 14.002, 5.054], [4.402, 6.9, 2.837], [8.857, 8.468, 6.806], [7.075, 7.789, 3.769], [10.707, 2.271, 2.728], [12.906, 9.214, 1.27], [5.235, 2.23, 14.387], [10.036, 11.431, 11.75], [9.569, 12.753, 8.14], [11.639, 2.686, 11.975], [1.335, 7.251, 10.785], [8.833, 1.61, 14.37], [7.155, 11.227, 6.052]], "Te": [[1.29, 13.765, 2.744], [6.535, 2.391, 8.571], [5.473, 2.204, 11.741], [8.169, 13.944, 2.771], [14.51, 8.178, 12.519], [9.056, 2.04, 9.537], [3.964, 14.227, 1.989], [13.485, 9.394, 5.471], [12.224, 14.123, 0.879], [9.042, 12.189, 13.984]]}}, "run_times": ["melt and quench on a learned NEP in LAMMPS, and an anneal on PET-MAD-S 1.6, 6 runs (98 to 102 atoms): 1,220 to 1,676 s each on 4 vCPUs (AMD EPYC).", "r²SCAN+rVV10 relaxation in VASP, 6 runs (98 to 102 atoms): 552 to 2,520 s each on 16 vCPUs (AMD EPYC, Intel Xeon).", "r²SCAN response to a field in VASP, 4 runs (98 to 102 atoms): 1,266 to 3,234 s each on 16 vCPUs (AMD EPYC, Intel Xeon).", "r²SCAN+rVV10 force constants in VASP, 4 runs (98 to 102 atoms): 835 to 1,056 s each on 16 vCPUs (AMD EPYC, Intel Xeon).", "r²SCAN+rVV10 elastic constants in VASP, 5 runs (98 to 102 atoms): 863 to 1,259 s each on 16 vCPUs (AMD EPYC).", "HSE06 levels in VASP, 4 runs (98 to 102 atoms): 194 to 260 s each on 16 vCPUs (AMD EPYC, Intel Xeon).", "r²SCAN optical spectrum in VASP, 4 runs (98 to 102 atoms): 419 to 926 s each on 16 vCPUs (AMD EPYC, Intel Xeon).", "r²SCAN+rVV10 elastic constants in VASP, with no result: 1,265 s on 16 vCPUs (AMD EPYC)."]}